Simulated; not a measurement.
{"formula": "V2O5", "space_group": "Pmmn", "property": "point defect", "of": {"defect": "F on O's site", "site": ["O", "4e", 0.25, 0.1032, 0.4852]}, "method": {"name": "DD-RSH-CAM supercell at one k-point, with the atoms relaxed from where r²SCAN+rVV10 left them after a search in PBEsol, and corrected for its size, with r²SCAN+rVV10's changes of energy in a larger supercell of 224 atoms", "program": "Our DFT code for the hybrid's energies, with VASP 6.6.1 for the search and the defect's orbitals, our DFT code for the band gap and the permittivities, and pydefect 0.10.1 for the correction", "known_error": "Seventeen donors' levels were 0.19 eV from measured ones on average, but the six deeper than 0.1 eV were 0.4 off and the worst 1.7; those tests had no larger supercell and no relaxation in the hybrid. Those checks against measurement, and any on this hybrid's levels in the notes, took its energies from VASP, and weren't repeated with our DFT code's, which are used here."}, "notes": ["Only the nearest neighbours are listed, so longer bonds may be left out. An element's sites are numbered in the order in which the structure lists them.", "The remaining notes are on the crystal's structure and ground state.", "A real form can lie above another if it is made at high pressure or temperature. DFT can also misrank two forms, as r²SCAN puts rutile above anatase, and hcp Co above bcc.", "In our tests on thirteen oxides of pentavalent V, the gap in r²SCAN was from 13% narrower than the measured one to 30% wider, and more often wider."], "caution": "Some of these results are doubtful; see the notes after them.", "structure": {"origin_choice": 2, "cell": {"a": 3.535, "b": 11.564, "c": 4.222}, "sites": [["V", "4e", 0.25, 0.1018, 0.1118], ["O", "2a", 0.25, 0.25, 1.0064], ["O", "4e", 0.25, 0.1032, 0.4852], ["O", "4e", 0.25, 0.5687, 0.9962]], "relaxed_in": "r²SCAN+rVV10", "starting_structure": "a calculated one from the Materials Project"}, "values": {"host_band_gap_eV": 4.87, "stable_charges": [1, 0], "further_charges_may_be_stable": true, "transition_levels": [{"charges": "+1/0", "above_valence_band_eV": 2.2, "below_conduction_band_eV": 2.67}], "capture_of_a_carrier": {"charge_before": 1, "captures": "electron", "zero_phonon_line_eV": 2.67, "relaxation_energy_eV": 1.18, "mean_phonon_energy_meV": 101, "huang_rhys_factor": 11.6, "classical_barrier_to_nonradiative_capture_eV": 0.47, "emission_peak_if_radiative_eV": 1.49, "emission_width_at_300_K_eV": 0.83}}, "ground_state": {"method": "r²SCAN+rVV10", "program": "our DFT code", "energy_above_hull_meV_per_atom": 13, "magnetic_order": "none"}, "notes_on_the_results": {"notes": ["Charges from +1 to −1 were calculated, in a supercell of 112 atoms whose images lie 11.0 Å apart. There, at one mean-value k-point, away from Γ, VASP relaxed 30 defect structures with PBEsol, and then, with r²SCAN+rVV10, the best at each charge that the defect held. A relaxation stops, often at its first step in the second functional, once it is predicted to gain under 4 meV more in the first or 8 meV in the second, and that gain is counted. One that runs out of steps may have up to 50 meV left. The size correction (after Kumagai and Oba) uses a static permittivity of 5 to 27 by axis. Each of three sites of O had its own search through the charges. The numbers here are for the site O2, on which the defect costs least in r²SCAN+rVV10, to within 0.05 eV, at a charge of 0.", "VASP then relaxed the perfect cell and two of the defect's structures in DD-RSH-CAM, on the same lattice but without dispersion forces. The perfect cell's atoms moved by up to 0.10 Å, which gained 4.67 eV, and the defect's structures were given the same moves beforehand. The valence-band top is the perfect cell's highest level, moved by r²SCAN's step from its k-point to the true top. The gap of 4.87 eV is DD-RSH-CAM's by our DFT code on r²SCAN's structure, plus the 0.39 eV by which relaxing widened it at the cell's k-point. DD-RSH-CAM's share of exact exchange falls from 100% at short range to 19% at long range, which is the inverse of the crystal's electronic permittivity, and is half way between at 0.4 Å. Where a band edge is made of d levels whose shell isn't full, DD-RSH-CAM's gap can be far too wide: by 1 to 3 eV in the monoxides from MnO to NiO (Liu et al., 2020, J. Phys.: Condens. Matter 32, 015502). In our tests it is 0.7 eV too wide in TiO₂, whose shell is empty, and in LiCoO₂, whose cobalt has no moment, it is 6.5 eV where HSE06 gives 4.2. Our DFT code then relaxed each of VASP's DD-RSH-CAM supercells further, with its own PAW files, starting from VASP's spins, and sought no other spin. The hybrid's structures, energies and forces, the potentials for its size corrections and the perfect cell's moves, gain and levels are all our DFT code's. VASP's runs give only the shapes and heights of the defect's orbitals, which decide whether a state counts, and the atoms' shares of the spin.", "With r²SCAN+rVV10, VASP also relaxed the states that are stable or nearly so in a larger supercell, of 224 atoms whose images lie 14.3 Å apart, and corrected them likewise. That changed their energies by +0.01 eV at +1 and −0.02 eV at 0. DD-RSH-CAM wasn't run in that cell, and its energies at those charges are given the same changes.", "As the Fermi level rises through the gap, the defect's charge goes from +1 to 0. (+1/0) lies 2.20 eV above the valence-band top and 2.67 eV below the conduction-band bottom. No negative state was found to be stable in the gap.", "Counting from the valence-band top, the study from r²SCAN+rVV10's energies, in HSE06's gap of 3.3 eV, has (+1/0) at 2.41 eV. That puts (+1/0) 0.86 eV below HSE06's conduction-band bottom.", "At a charge of +1, it has 1 V at 1.70 Å, where O had 1 V at 1.51 Å. At a charge of 0, with one unpaired electron and 92% of the atoms' spin on one V, it has 1 V at 1.76 Å, where O had 1 V at 1.51 Å.", "At a charge of +1 the defect can capture an electron from the conduction-band bottom, which frees 2.67 eV. The atoms then move, and give 1.18 eV to phonons, so the emission peaks at 1.49 eV. Of that relaxation, 0.23 eV is the correction for the cell's size, mostly for the ions' polarisation beyond it. The motion and its forces are only those within the cell. By the forces that set off that motion, the phonons' mean energy is 101 meV, and so the Huang–Rhys factor is 12. That makes the band 0.81 eV wide at half its height in the cold, and 0.83 eV at 300 K. The two states' parabolas cross 0.47 eV up, which is the classical barrier to capture without light. Any error in DD-RSH-CAM's gap passes into these energies. Stiff modes rule the phonons' mean energy, so the Huang–Rhys factor is a lower bound. This hybrid's light wasn't checked against measurement.", "At a charge of −1 the extra electrons spread widely from each of the search's usual starting structures that settled in PBEsol, whose conduction band lies too low. So three distorted starting structures were relaxed again at a k-point where that band lies 0.09 eV higher. None gave a settled structure with those electrons localised in the gap. A DX centre isn't ruled out.", "The levels on the other sites are only for information, and are from r²SCAN+rVV10's energies in the first supercell, counted from HSE06's valence-band top. On O1 it costs 0.12 eV more in mid-gap, and has (+1/0) at 2.39 eV. On O3 it costs 0.17 eV more in mid-gap, and has (+1/0) at 2.73 eV.", "The remaining notes are on the crystal's structure and ground state.", "The crystal's relaxation moved far from the starting structure.", "The crystal lies 13 meV per atom above another structure of this formula, one from our own calculations in space group P4/n."]}, "run_times": {"this_property": ["Our DFT code, r²SCAN DFPT permittivity and Born charges with their ground state (14 atoms, 100 k-points, further k-points of its own for the field's response): 14 s on 16 vCPUs (AMD EPYC).", "Our DFT code, RPA@r²SCAN dielectric matrix at one q-point with its ground state (14 atoms, 4 k-points, 720 empty bands, 150 eV screening cutoff): 15 s on 16 vCPUs (AMD EPYC).", "Our DFT code, DD-RSH-CAM single point (14 atoms, 64 k-points): 62 s on 16 vCPUs (AMD EPYC).", "Our DFT code, DD-RSH-CAM's screened stand-in single point with band energies (14 atoms, 64 k-points, bands at 3 k-points): 1.7 min on 16 vCPUs (AMD EPYC).", "Our DFT code, r²SCAN single point, 2 runs (14 atoms): 8 s (48 k-points) and 14 s (224 k-points) on 4 vCPUs (AMD EPYC).", "Our DFT code, r²SCAN single point with band energies (14 atoms, 48 k-points, bands at 97 k-points): 6 s on 16 vCPUs (AMD EPYC).", "Our DFT code, r²SCAN single point with band energies, 3 runs (14 atoms): from 8 s (48 k-points, bands at 8 k-points) to 13 s (120 k-points, bands at 4 k-points) on 4 vCPUs (AMD EPYC), summing to 31 s.", "Our DFT code, HSE06 single point with band energies (14 atoms, 64 k-points, bands at 3 k-points): 50 s on 16 vCPUs (AMD EPYC).", "Our DFT code, r²SCAN DFPT Γ-point phonons, permittivity and Born charges with their ground state (14 atoms, 100 k-points, further k-points of its own for the field's response): 26 s on 16 vCPUs (AMD EPYC).", "pydefect, finite-size charge corrections, 37 runs: 2 to 8 s each on 4 vCPUs, summing to 2.0 min.", "pydefect, finite-size charge corrections: 3 s on 16 vCPUs (AMD EPYC).", "Our DFT code, DD-RSH-CAM single point of a supercell, 2 runs (112 atoms, 1 k-point): 6.8 min and 15 min (spin-polarised) on 16 vCPUs (Intel Xeon).", "Our DFT code, DD-RSH-CAM further relaxation of a supercell's atoms, 3 runs (112 atoms, 1 k-point, 4 steps): from 20 min to 69 min (spin-polarised) on 16 vCPUs (Intel Xeon), summing to 1.8 h.", "Its runs, timed or not, include those on the perfect crystal, and the semilocal search for the defect's structures."]}}